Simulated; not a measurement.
{"material": "amorphous Sc₀.₆La₀.₄O₁.₅ on monolayer MoS₂", "family": "amorphous insulators on monolayer channels", "design": {"channel": "MoS2", "host": "Sc", "guest": "La", "share": 0.4, "nitrogen": 0}, "what": "one periodic stack of amorphous Sc₀.₆La₀.₄O₁.₅ and monolayer MoS₂, with two interfaces", "formula": "La18Mo12Sc26H8O70S24", "method": "A stack is periodic, with one perfect trigonal prismatic sheet of 12 formula units between the two faces of a film of the insulator. The film was melted and quenched alone by the learned potential PET-MAD, with every mass set to 25 u, and four hydrogens on each face, which extra anions balance (two H₂O in an oxide). Restraints kept it within 21 Å, the anions apart, and each hydrogen on an anion near its face. That potential, with D3's dispersion, laid the sheet on the film and set the stack's height. Then r²SCAN+rVV10 relaxed its atoms for up to about eight steps at Γ, and r²SCAN at one other k-point lined up the sheet and the film's middle by the potentials at their atoms. The insulator's edges are medians over 6 cells of the glass alone, which PET-MAD quenched and r²SCAN relaxed. They are from PBE0 with 1/ε∞ of exact exchange, in one snapshot of PET-MAD's zero-point and 300 K vibrations. The sheet is cut from the 2H crystal, as r²SCAN+rVV10 relaxes that. Its edges are the free sheet's in HSE06, each moved as spin–orbit coupling moves r²SCAN's. The code is our DFT code, but for the crystal, the spin–orbit shifts and the glass's ε∞, which are VASP's.", "check_against_measurements": {"summary": "This method failed its check, against 20 barriers for holes by photoemission on MoS₂ and WS₂ of one or more layers. A change of insulator was 1.31 eV off (root mean square), where 0.5 was allowed and predicting no change gives 1.28. The values were 1.0 eV off, and the worst, one each of TiO₂ and ZnO, 2.5 eV. Three changes of channel on silica were 0.95 eV off, against 0.57. Six conduction edges by internal photoemission were from 0.4 eV too low to 1.4 eV too high. These figures are from before hydrogen was tethered to the anions in the melt. The channel's gap, which the barrier for electrons subtracts, is unchecked, as are the density, the permittivity and the bonds.", "properties": {}}, "caveats": ["The barriers rest on the dipoles of the film's faces, which the potential and the assumed amount of hydrogen set, and the standard errors leave that out. The potential feels no long-range field, and nothing keeps a film unpolarised. So a stack's barriers are for the film's middle, between faces whose own can differ by 2 eV. An insulator that is grown on a sheet may meet it quite differently, and its screening of the sheet's gap isn't included.", "A stack has a gap if r²SCAN gives it over 0.3 eV at its one k-point. The others are averaged in, and the mean is unsound if they are the majority.", "By our own rule, a cell is partly crystallised if its cations' strongest Bragg peak is over half a perfect crystal's. Glassy ones have 0.15 to 0.4 of it, and some lie between.", "The hybrid's gaps of these glasses can miss those of real films by about 2 eV either way. Silica's is 9.9 eV against a measured 8.9 (Afanas'ev and Stesmans, 2000).", "The quick quench leaves defects in some films, such as molecules of water, or silicon with under four anions."], "this_stack": {"electron_barrier_ev": 3.297, "hole_barrier_ev": 0.236, "r2scan_gap_at_one_k_point_ev": 1.555}, "mean_of_all_stacks": {"electron_barrier_ev": 3.569, "hole_barrier_ev": -0.037, "percent_with_a_gap": 100.0}, "partly_crystallised": false, "strongest_bragg_peak_of_the_cations": 0.381, "closest_pair_across_without_hydrogen": {"atoms": "S–O", "angstrom": 2.81}, "hydrogens_on_no_anion": 0, "oxygens_with_two_or_more_hydrogens": 0, "quench_ps": 15.3, "structure_from_learned_potential": {"lattice_angstrom": [[11.0, 0.0, 0.0], [-5.5, 9.526, 0.0], [0.0, 0.0, 23.77]], "sites_fractional": [["Mo", 0.1517, 0.6444, 0.0608], ["S", 0.8193, 0.3154, 0.9935], ["S", 0.8214, 0.3139, 0.124], ["Mo", 0.3191, 0.98, 0.0598], ["S", 0.9885, 0.6488, 0.9944], ["S", 0.9837, 0.6452, 0.1252], ["Mo", 0.1544, 0.1455, 0.0579], ["S", 0.8218, 0.8137, 0.9931], ["S", 0.8193, 0.8143, 0.1244], ["Mo", 0.3194, 0.4783, 0.0578], ["S", 0.9886, 0.1462, 0.9924], ["S", 0.9888, 0.1476, 0.122], ["Mo", 0.4857, 0.8107, 0.0599], ["S", 0.1534, 0.4817, 0.9927], ["S", 0.152, 0.4751, 0.1236], ["Mo", 0.486, 0.312, 0.0575], ["S", 0.1532, 0.9774, 0.9935], ["S", 0.1529, 0.9807, 0.1248], ["Mo", 0.653, 0.6467, 0.0581], ["S", 0.3201, 0.3121, 0.9924], ["S", 0.3205, 0.3124, 0.1236], ["Mo", 0.8214, 0.9799, 0.0578], ["S", 0.4862, 0.6476, 0.9929], ["S", 0.4844, 0.643, 0.1238], ["Mo", 0.6533, 0.1473, 0.0589], ["S", 0.3181, 0.8109, 0.9967], ["S", 0.3199, 0.8133, 0.1257], ["Mo", 0.8199, 0.4803, 0.0586], ["S", 0.4857, 0.1442, 0.9931], ["S", 0.4875, 0.1484, 0.1241], ["Mo", 0.9868, 0.8139, 0.0597], ["S", 0.6541, 0.4805, 0.9921], ["S", 0.651, 0.4775, 0.1224], ["Mo", 0.9868, 0.3129, 0.0575], ["S", 0.6504, 0.9775, 0.9942], ["S", 0.6546, 0.9799, 0.1238], ["La", 0.206, 0.1428, 0.6203], ["La", 0.3295, 0.6692, 0.4247], ["O", 0.2604, 0.1894, 0.3904], ["Sc", 0.444, 0.0476, 0.6555], ["O", 0.4107, 0.0816, 0.3377], ["O", 0.5853, 0.3528, 0.2916], ["O", 0.0024, 0.486, 0.62], ["O", 0.661, 0.6705, 0.8615], ["O", 0.6619, 0.3382, 0.8361], ["O", 0.4997, 0.2085, 0.4552], ["O", 0.5751, 0.4961, 0.4019], ["La", 0.2025, 0.7112, 0.8733], ["O", 0.1931, 0.9916, 0.4858], ["O", 0.4545, 0.4802, 0.7639], ["La", 0.6734, 0.678, 0.3301], ["O", 0.997, 0.3533, 0.5219], ["O", 0.2111, 0.5831, 0.2386], ["Sc", 0.6752, 0.6328, 0.4705], ["O", 0.1796, 0.7766, 0.7795], ["O", 0.7294, 0.2921, 0.5745], ["La", 0.5412, 0.3338, 0.7472], ["La", 0.9063, 0.5169, 0.5229], ["O", 0.1314, 0.8742, 0.3725], ["Sc", 0.851, 0.2013, 0.3001], ["O", 0.481, 0.9995, 0.7537], ["O", 0.1409, 0.6742, 0.473], ["La", 0.6672, 0.9657, 0.4404], ["O", 0.6365, 0.2168, 0.6855], ["O", 0.0672, 0.9909, 0.701], ["O", 0.7473, 0.7149, 0.558], ["O", 0.9483, 0.1358, 0.2409], ["Sc", 0.5727, 0.5235, 0.5849], ["O", 0.8503, 0.5944, 0.3442], ["Sc", 0.5301, 0.9978, 0.3167], ["O", 0.3376, 0.5021, 0.3147], ["Sc", 0.2511, 0.8575, 0.5217], ["La", 0.866, 0.1565, 0.5739], ["O", 0.9207, 0.3987, 0.2824], ["Sc", 0.1289, 0.4574, 0.3091], ["Sc", 0.2222, 0.979, 0.7484], ["O", 0.1643, 0.0675, 0.2816], ["O", 0.9719, 0.0056, 0.5875], ["O", 0.7538, 0.8143, 0.4245], ["O", 0.2619, 0.8753, 0.6782], ["Sc", 0.2826, 0.5025, 0.7735], ["O", 0.1515, 0.6058, 0.3593], ["La", 0.019, 0.0281, 0.3633], ["Sc", 0.7494, 0.5357, 0.8557], ["O", 0.2095, 0.425, 0.4536], ["O", 0.1392, 0.3144, 0.6238], ["O", 0.9627, 0.6816, 0.6811], ["O", 0.9455, 0.5757, 0.8475], ["O", 0.8874, 0.6756, 0.4603], ["Sc", 0.5112, 0.8042, 0.5885], ["Sc", 0.5407, 0.2422, 0.5379], ["Sc", 0.0495, 0.3781, 0.6856], ["O", 0.4651, 0.6132, 0.611], ["La", 0.5676, 0.0795, 0.847], ["O", 0.5321, 0.912, 0.6586], ["La", 0.9573, 0.8971, 0.5031], ["O", 0.8289, 0.9065, 0.3066], ["Sc", 0.0178, 0.6624, 0.4006], ["O", 0.9088, 0.4338, 0.7337], ["O", 0.3949, 0.0575, 0.5766], ["Sc", 0.6816, 0.0663, 0.7124], ["O", 0.3985, 0.9081, 0.4542], ["La", 0.3777, 0.3561, 0.4599], ["O", 0.4442, 0.7127, 0.7835], ["La", 0.9335, 0.3475, 0.8268], ["O", 0.7087, 0.1406, 0.3672], ["O", 0.2218, 0.5806, 0.7052], ["Sc", 0.4037, 0.7022, 0.2768], ["O", 0.1777, 0.5055, 0.8421], ["La", 0.3474, 0.279, 0.3037], ["O", 0.3015, 0.7343, 0.5759], ["O", 0.7571, 0.5951, 0.7761], ["Sc", 0.907, 0.5753, 0.2674], ["O", 0.4772, 0.6048, 0.4917], ["O", 0.3963, 0.3225, 0.5618], ["O", 0.6692, 0.4861, 0.6496], ["Sc", 0.9615, 0.6301, 0.7603], ["O", 0.646, 0.4546, 0.5145], ["Sc", 0.7913, 0.3991, 0.6528], ["O", 0.0272, 0.2616, 0.3506], ["Sc", 0.1257, 0.7003, 0.6349], ["O", 0.8128, 0.1569, 0.8882], ["O", 0.3687, 0.8651, 0.2699], ["O", 0.6799, 0.0543, 0.2579], ["O", 0.92, 0.1026, 0.4572], ["La", 0.8571, 0.7988, 0.649], ["La", 0.9495, 0.0552, 0.7643], ["La", 0.2352, 0.4912, 0.5597], ["O", 0.0949, 0.3084, 0.7583], ["O", 0.0632, 0.7729, 0.5706], ["Sc", 0.3597, 0.7942, 0.7314], ["O", 0.7725, 0.1172, 0.7854], ["O", 0.51, 0.8151, 0.3551], ["O", 0.0675, 0.9541, 0.8126], ["Sc", 0.3263, 0.0358, 0.4172], ["O", 0.8708, 0.1728, 0.6726], ["O", 0.7476, 0.8506, 0.7278], ["O", 0.4007, 0.8977, 0.8854], ["Sc", 0.2137, 0.909, 0.2918], ["Sc", 0.0033, 0.313, 0.4388], ["La", 0.6846, 0.351, 0.3845], ["O", 0.5869, 0.7455, 0.2465], ["O", 0.3553, 0.1526, 0.6933], ["O", 0.7426, 0.5994, 0.2421], ["Sc", 0.6126, 0.6828, 0.7771], ["O", 0.0754, 0.7417, 0.2517], ["O", 0.659, 0.9547, 0.5386], ["Sc", 0.7545, 0.9346, 0.2347], ["O", 0.3623, 0.1341, 0.8085], ["O", 0.8973, 0.4253, 0.4288], ["H", 0.0278, 0.1207, 0.2448], ["H", 0.6334, 0.427, 0.2636], ["H", 0.7162, 0.6217, 0.2068], ["H", 0.1725, 0.6456, 0.2325], ["H", 0.8339, 0.1605, 0.9275], ["H", 0.6148, 0.6875, 0.8923], ["H", 0.3173, 0.1555, 0.8384], ["H", 0.0818, 0.9506, 0.8523]]}, "structure_after_r2scan": {"lattice_angstrom": [[11.0, 0.0, 0.0], [-5.5, 9.526, 0.0], [0.0, 0.0, 23.77]], "sites_fractional": [["Mo", 0.1267, 0.6136, 0.0631], ["S", 0.7932, 0.2851, 0.9957], ["S", 0.7946, 0.2812, 0.127], ["Mo", 0.2948, 0.9483, 0.0609], ["S", 0.9619, 0.616, 0.9968], ["S", 0.9594, 0.6143, 0.1284], ["Mo", 0.1293, 0.1145, 0.0598], ["S", 0.796, 0.7815, 0.9954], ["S", 0.7948, 0.785, 0.1264], ["Mo", 0.2934, 0.4479, 0.0601], ["S", 0.9631, 0.1151, 0.9943], ["S", 0.9626, 0.1151, 0.124], ["Mo", 0.4604, 0.781, 0.0609], ["S", 0.1268, 0.4501, 0.995], ["S", 0.126, 0.4442, 0.1268], ["Mo", 0.4613, 0.2818, 0.06], ["S", 0.1278, 0.9461, 0.9948], ["S", 0.1297, 0.9501, 0.1271], ["Mo", 0.6271, 0.6156, 0.0609], ["S", 0.295, 0.2822, 0.9941], ["S", 0.2946, 0.2815, 0.126], ["Mo", 0.7944, 0.9491, 0.0595], ["S", 0.4609, 0.6156, 0.9947], ["S", 0.4586, 0.6131, 0.1264], ["Mo", 0.6275, 0.1157, 0.0606], ["S", 0.2913, 0.7786, 0.9968], ["S", 0.2952, 0.7827, 0.1275], ["Mo", 0.7937, 0.4491, 0.0619], ["S", 0.4608, 0.1144, 0.9945], ["S", 0.4615, 0.116, 0.1265], ["Mo", 0.9623, 0.7827, 0.0621], ["S", 0.6294, 0.4505, 0.9946], ["S", 0.6248, 0.4471, 0.1264], ["Mo", 0.9605, 0.2817, 0.06], ["S", 0.6259, 0.9479, 0.9946], ["S", 0.628, 0.949, 0.1258], ["La", 0.2164, 0.1524, 0.6201], ["La", 0.3358, 0.6824, 0.423], ["O", 0.2658, 0.2021, 0.3912], ["Sc", 0.4554, 0.0498, 0.6516], ["O", 0.4128, 0.0931, 0.3359], ["O", 0.5919, 0.3731, 0.2925], ["O", 0.0128, 0.4998, 0.6193], ["O", 0.662, 0.6682, 0.8627], ["O", 0.6805, 0.3459, 0.8351], ["O", 0.5045, 0.2213, 0.4536], ["O", 0.5781, 0.5117, 0.4042], ["La", 0.2306, 0.72, 0.8651], ["O", 0.2002, 0.0047, 0.4855], ["O", 0.4662, 0.4873, 0.7615], ["La", 0.6757, 0.6875, 0.3318], ["O", 0.0025, 0.3659, 0.5197], ["O", 0.2183, 0.5968, 0.235], ["Sc", 0.6791, 0.6473, 0.4738], ["O", 0.194, 0.7821, 0.777], ["O", 0.7323, 0.2921, 0.5713], ["La", 0.5545, 0.3398, 0.744], ["La", 0.9114, 0.5274, 0.5235], ["O", 0.1354, 0.8868, 0.3723], ["Sc", 0.8569, 0.2177, 0.2991], ["O", 0.4999, 0.9912, 0.7552], ["O", 0.1465, 0.6862, 0.4726], ["La", 0.6746, 0.976, 0.4384], ["O", 0.6356, 0.2093, 0.687], ["O", 0.0764, 0.0064, 0.7035], ["O", 0.7473, 0.7219, 0.5613], ["O", 0.9564, 0.1495, 0.2407], ["Sc", 0.5814, 0.5257, 0.5895], ["O", 0.8552, 0.6103, 0.3442], ["Sc", 0.5352, 0.012, 0.3148], ["O", 0.345, 0.5186, 0.313], ["Sc", 0.2616, 0.8704, 0.5208], ["La", 0.876, 0.1642, 0.5702], ["O", 0.9277, 0.4154, 0.2799], ["Sc", 0.1355, 0.4734, 0.3071], ["Sc", 0.2298, 0.9823, 0.7457], ["O", 0.1673, 0.0792, 0.2809], ["O", 0.9789, 0.0128, 0.5893], ["O", 0.7615, 0.8248, 0.4244], ["O", 0.2769, 0.8817, 0.6779], ["Sc", 0.2892, 0.5, 0.773], ["O", 0.1563, 0.6208, 0.3572], ["La", 0.0227, 0.0412, 0.3656], ["Sc", 0.7621, 0.5444, 0.8531], ["O", 0.2175, 0.4389, 0.4526], ["O", 0.1422, 0.3192, 0.6213], ["O", 0.9867, 0.7123, 0.6835], ["O", 0.9602, 0.5888, 0.8474], ["O", 0.8902, 0.686, 0.4616], ["Sc", 0.5228, 0.8023, 0.5827], ["Sc", 0.5452, 0.2506, 0.5365], ["Sc", 0.0591, 0.386, 0.6839], ["O", 0.4697, 0.6136, 0.6126], ["La", 0.5798, 0.0833, 0.8444], ["O", 0.5408, 0.911, 0.6548], ["La", 0.9659, 0.9064, 0.5041], ["O", 0.8293, 0.9213, 0.3086], ["Sc", 0.0222, 0.6739, 0.4013], ["O", 0.9191, 0.4453, 0.7326], ["O", 0.4003, 0.0654, 0.5744], ["Sc", 0.6909, 0.058, 0.7113], ["O", 0.4045, 0.9212, 0.452], ["La", 0.3842, 0.3697, 0.4608], ["O", 0.4435, 0.7111, 0.7872], ["La", 0.9396, 0.3563, 0.8241], ["O", 0.7136, 0.1551, 0.3653], ["O", 0.2324, 0.5819, 0.7056], ["Sc", 0.4124, 0.7166, 0.2743], ["O", 0.1851, 0.502, 0.8428], ["La", 0.3508, 0.2909, 0.3043], ["O", 0.3132, 0.7466, 0.5745], ["O", 0.7683, 0.6087, 0.7751], ["Sc", 0.9097, 0.5897, 0.2668], ["O", 0.4854, 0.6352, 0.4929], ["O", 0.4037, 0.3309, 0.562], ["O", 0.6786, 0.4773, 0.6507], ["Sc", 0.9726, 0.6396, 0.7591], ["O", 0.6489, 0.465, 0.515], ["Sc", 0.7945, 0.3774, 0.6512], ["O", 0.0339, 0.2783, 0.3485], ["Sc", 0.1335, 0.7127, 0.6331], ["O", 0.8228, 0.1569, 0.8871], ["O", 0.3741, 0.8779, 0.2679], ["O", 0.6863, 0.0688, 0.2557], ["O", 0.9303, 0.1172, 0.455], ["La", 0.868, 0.8138, 0.6509], ["La", 0.9615, 0.0604, 0.7718], ["La", 0.2393, 0.5024, 0.5589], ["O", 0.0991, 0.3095, 0.7566], ["O", 0.0713, 0.7869, 0.5698], ["Sc", 0.3738, 0.7935, 0.7263], ["O", 0.7879, 0.1287, 0.7833], ["O", 0.5177, 0.8274, 0.3513], ["O", 0.0814, 0.9545, 0.8147], ["Sc", 0.3307, 0.0482, 0.4162], ["O", 0.8668, 0.2027, 0.6663], ["O", 0.7516, 0.8689, 0.7296], ["O", 0.4216, 0.9088, 0.895], ["Sc", 0.2169, 0.9207, 0.2915], ["Sc", 0.0114, 0.3285, 0.4371], ["La", 0.6893, 0.365, 0.3852], ["O", 0.5947, 0.7567, 0.2415], ["O", 0.3649, 0.154, 0.692], ["O", 0.7454, 0.6106, 0.2395], ["Sc", 0.6173, 0.6882, 0.7778], ["O", 0.0793, 0.755, 0.2489], ["O", 0.6702, 0.9632, 0.5352], ["Sc", 0.7624, 0.9485, 0.236], ["O", 0.3772, 0.1317, 0.8066], ["O", 0.9041, 0.4405, 0.4274], ["H", 0.0352, 0.1343, 0.2479], ["H", 0.6371, 0.4468, 0.264], ["H", 0.7049, 0.646, 0.2129], ["H", 0.1786, 0.659, 0.231], ["H", 0.8448, 0.1565, 0.9261], ["H", 0.6056, 0.6756, 0.892], ["H", 0.3311, 0.1515, 0.8366], ["H", 0.1016, 0.9399, 0.8526]]}, "definitions": "The barrier for holes is the channel's valence edge less the insulator's, and that for electrons is the insulator's conduction edge less the channel's. By our own rule, the glass's valence edge passes over one filled level for every 20 anions, which in oxides usually puts it 0.2 to 0.7 eV under the highest, and with nitrogen can put it further. Its conduction edge passes over up to as many empty levels that are spread over fewer than ten atoms.", "run_times": ["r²SCAN and HSE06 on the channel in our DFT code, 2 runs (3 to 12 atoms): 8 to 30 s each on 16 vCPUs (AMD EPYC, Intel Xeon).", "melt, quench and vibrations of the glass with PET-MAD, 6 runs (100 atoms): 1,692 to 2,012 s each on 4 vCPUs (AMD EPYC).", "r²SCAN relaxation of the glass in our DFT code, 6 runs (100 atoms): 200 to 399 s each on 16 vCPUs (AMD EPYC, Intel Xeon).", "levels of the glass in our DFT code, once with HSE06 and twice with dielectric-dependent PBE0, 6 runs (100 atoms): 235 to 506 s each on 16 vCPUs (AMD EPYC, Intel Xeon).", "melt and quench of the film with PET-MAD, 16 runs (122 atoms): 839 to 2,504 s each on 4 vCPUs (AMD EPYC, Intel Xeon).", "relaxation of the sheet on the film with PET-MAD and D3, 16 runs (158 atoms): 248 to 758 s each on 4 vCPUs (AMD EPYC, Intel Xeon).", "r²SCAN+rVV10 relaxation of the stack in our DFT code, 15 runs (158 atoms): 78 to 184 s each on 16 vCPUs (AMD EPYC, Intel Xeon).", "r²SCAN+rVV10 relaxation of the stack in our DFT code, with no result as it stopped with an error, 2 runs: 358 to 585 s each on 16 vCPUs (AMD EPYC)."]}